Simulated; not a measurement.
{"formula": "La2AuGaSe5", "space_group": "Cmc2_1", "property": "effective masses", "method": {"name": "r²SCAN+rVV10 without spin–orbit coupling or phonons, as the bare bands' conductivity masses, averaged over each edge's carriers at 300 K", "program": "The DFT code and BoltzTraP2 26.3.1", "known_error": "In our tests against HSE06 with spin–orbit coupling, r²SCAN's mean masses were 8% off for the electrons of 12 semiconductors and 13% off for the holes of nine, which were mostly too light."}, "notes": ["A carrier's mass is the harmonic mean over directions.", "The distance to the next band is the least at one k-point, among the states within 0.1 eV of the edge.", "Spin–orbit coupling on its heavy atoms can change the masses markedly."], "caution": "The crystal's structure or ground state is in some doubt; see the notes after the results.", "values": {"electron_mass_mₑ": 0.24, "electron_masses_by_direction_mₑ": {"along a": 0.18, "along b": 0.28, "along c": 0.31}, "electron_density_of_states_mass_mₑ": 0.23, "effective_density_of_conduction_states_at_300_K_per_cm3": 2.8e+18, "conduction_bottom_at": "Γ", "distance_to_the_next_conduction_band_eV": 0.71, "hole_mass_mₑ": 0.98, "hole_masses_by_direction_mₑ": {"along a": 0.65, "along b": 1.1, "along c": 1.5}, "hole_density_of_states_mass_mₑ": 1.1, "effective_density_of_valence_states_at_300_K_per_cm3": 2.8e+19, "valence_top_at": "Γ", "distance_to_the_next_valence_band_eV": 0.0}, "structure": {"cell": {"a": 4.177, "b": 18.434, "c": 11.741}, "sites": [["La", "4a", 0, 0.1144, 0], ["La", "4a", 0, 0.1169, 0.3846], ["Au", "4a", 0, 0.2523, 0.5912], ["Ga", "4a", 0, 0.4105, 0.216], ["Se", "4a", 0, 0.0392, 0.6308], ["Se", "4a", 0, 0.3093, 0.3458], ["Se", "4a", 0, 0.3167, 0.0368], ["Se", "4a", 0, 0.3703, 0.692], ["Se", "4a", 0, 0.4928, 0.3981]], "relaxed_in": "r²SCAN+rVV10", "starting_structure": "a calculated one from the Alexandria database"}, "ground_state": {"method": "r²SCAN+rVV10", "program": "dft", "energy_above_hull_meV_per_atom": 92, "magnetic_order": "none"}, "notes_on_the_results": {"notes": ["The remaining notes are on the crystal's structure and ground state.", "At its size, the gap in r²SCAN+rVV10 is typically 20 to 40% too narrow, by our tests, and can be under half the real one."]}, "run_times": {"this_property": ["r²SCAN+rVV10 single point with band energies, 6 runs (18 atoms, 80 k-points): from 22 s (bands at 28 k-points) to 2.2 min (bands at 320 k-points) on 16 vCPUs, summing to 7.7 min.", "BoltzTraP2, band interpolation and Boltzmann transport (18 atoms, 5 bands, 365 irreducible k-points): 7 s on 4 vCPUs (AMD EPYC).", "Together these used 2.1 vCPU-hours."]}}